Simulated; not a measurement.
{"title": "SiH₃* → SiH₂* + H*, at two bonded surface atoms (Ga–SiH₃ and Sb–H) on GaSb(110)", "sort": "decomposition of an adsorbed fragment", "process": "epitaxy on GaSb from the vapour, or its doping, pretreatment or contamination", "equation": "SiH₃* → SiH₂* + H*", "surface": "GaSb(110): unreconstructed, and the face of cleavage rather than the usual one of growth. It is clean but for the reacting site. The site is two bonded surface atoms (Ga and Sb), of which the first bears SiH₃ and the second H. In the equation, * marks a group on the surface.", "series": [{"series": "decomposition of an adsorbed fragment, as the reaction changes (crystal: GaSb; face: (110); cover of the other sites: none; site: two bonded surface atoms; other atom's group: H)", "what_changes": "the reaction", "here": "SiH₃* → SiH₂* + H*, at two bonded surface atoms (Ga–SiH₃ and Sb–H)"}, {"series": "decomposition of an adsorbed fragment, as the crystal changes (reaction: SiH₃* → SiH₂* + H*; face: (110); cover of the other sites: none; site: two bonded surface atoms; other atom's group: H)", "what_changes": "the crystal", "here": "GaSb, at two bonded surface atoms (Ga–SiH₃ and Sb–H)"}], "method": {"slab": "The slab has 5 atomic layers, and was built at the bulk's r²SCAN+rVV10 lattice constants. Its lowest layer is held, as is the underside's ending of H. The top's reconstruction and cover were chosen, and weren't tested against others. For this record DFT relaxed all but the 24 held atoms of the slab's 77 (Ga₃₀SiSb₃₀H₁₆), in a periodic cell of 12.95 by 12.21 Å at 90° (1.58 nm²) that is 27.5 Å high.", "dft": "Plane-wave PAW DFT in our DFT code, with a cutoff of 510 eV (around which the plane waves fade out), a 2×2 mesh of k-points shifted from Γ by 0.5 and 0.5 of a step, Gaussian smearing of 0.02 eV and a dipole correction. Structures were converged on r²SCAN+rVV10's own forces, to 0.03 eV/Å unless a doubt says otherwise, by our optimiser, in which a learned potential only chooses the next point. Each energy is then a single point with a search for lower electronic states, magnetic ones included. The values in HSE06-D3(BJ), rev-vdW-DF2 and RPBE are such single points on r²SCAN+rVV10's structures, and not those methods' own minima or saddles. RPBE has no dispersion term, so can put a state that dispersion binds, as it does a large adsorbed molecule, far too high.", "search": "Paths were searched with the potential PET-MAD (PET-MAD-S 1.6, learned from r²SCAN without spin), with D3(BJ) added. From 14 choices of reacting atoms it relaxed 96 poses with the bonds half made, tried to climb from 16 of them to saddles, and drove the bonds from 10 other starts, and found 9 paths, repeats included. The choices were of these sorts: the group's H moves to a surface Sb atom that is bonded to its site, and its Si atom bonds to a surface Sb atom that is bonded to its site; the group's H moves to a surface Sb atom that is bonded to its site, and its Si atom bonds to a surface Ga atom that is two bonds from its site; the group's H moves to a surface Ga atom that is two bonds from its site, and its Si atom bonds to a surface Sb atom that is bonded to its site; the group's H moves to a surface Ga atom that is two bonds from its site, and its Si atom bonds to a surface Ga atom that is two bonds from its site; the group's H moves to a surface Sb atom that is three or more bonds from its site, and its Si atom bonds to a surface Sb atom that is bonded to its site; the group's H moves to a surface Sb atom that is three or more bonds from its site, and its Si atom bonds to a surface Ga atom that is two bonds from its site. 3 of the lowest paths were then tried in DFT. The record gives one that runs downhill from the gas if there is one, and otherwise the lowest, preferring those without side reactions. Each saddle has a negative curvature in DFT, and was followed down on both sides. A lower path, or another reaction altogether, may exist.", "zero_point_terms": "They are harmonic, from the vibrations of 13 atoms at and around the reacting bonds, with all the others held. Each is for r²SCAN+rVV10's own states, and needn't suit a method whose value is between others.", "warnings": "The optimiser's points go through the program's interface for dynamics, which can warn of a trajectory's energy whenever the search jumps to an unrelated structure. A real change of electronic state at a given structure shows against its single point, and is then listed as a doubt."}, "known_errors": ["This sort of step missed our check against measurements. Against a barrier that we estimated from the measured lifetime of SiH₃ on Si(001) and an assumed prefactor, with zero-point terms added and the lowest of our mechanisms, r²SCAN+rVV10 was 0.34 eV too low (36% of its size). On the same structures the error was 0.34 eV (37%) in HSE06-D3(BJ), 0.53 eV (56%) in rev-vdW-DF2, 0.40 eV (43%) in RPBE.", "In 94 random steps of this kind, a second search with two to four times the tries found a path more than 0.1 eV lower, or one with no barrier, in 6, where barriers averaged 1.0 eV. Six slower ones hadn't ended, and neither search can find a mechanism that wasn't among its routes.", "On our structures, mostly of non-metals, VASP's single points repeated 133 of r²SCAN+rVV10's barriers to 0.008 eV on average (1% of their mean size), and 159 reaction energies to 0.012 eV (1%). A finer k-mesh moved such values by under 0.01 eV on average (under 1%), and by 0.17 eV at most.", "Energies are electronic ones, extrapolated to no smearing, with no zero-point, thermal or entropy terms and no spin–orbit coupling. They hold for this slab and coverage, and the slab's size wasn't varied for this case."], "reacting_bonds": {"site_and_mechanism": "the group's H moves to a surface Ga atom that is two bonds from its site, and its Si atom bonds to a surface Sb atom that is bonded to its site", "bonds_to_form": ["H75–Ga7", "Si74–Sb4"], "bonds_to_break": ["Si74–H75"], "bonds_free_to_break_or_stay": ["Ga8–Sb4"]}, "outcome": "One saddle was found on the path.", "values": [{"quantity": "barrier", "definition": "The energy of the saddle less that of the surface before the step.", "eV": {"r²SCAN+rVV10": 1.33, "HSE06-D3(BJ)": 1.36, "rev-vdW-DF2": 1.3, "RPBE": 1.42}, "agreement": "The slab's 3 methods with dispersion span 0.06 eV, or 5% of r²SCAN+rVV10's value.", "zero_point_term_to_add_eV": {"r²SCAN+rVV10": -0.06}}, {"quantity": "reverse barrier", "definition": "The energy of the saddle less that of the path's end.", "eV": {"r²SCAN+rVV10": 0.63, "HSE06-D3(BJ)": 0.62, "rev-vdW-DF2": 0.54, "RPBE": 0.58}, "agreement": "The slab's 3 methods with dispersion span 0.09 eV, or 14% of r²SCAN+rVV10's value.", "zero_point_term_to_add_eV": {"r²SCAN+rVV10": -0.05}}, {"quantity": "reaction energy", "definition": "The energy of the path's end less that of the surface before the step. It's negative where the step releases energy. The product is the minimum in which this path ends, and may not be the lowest.", "eV": {"r²SCAN+rVV10": 0.71, "HSE06-D3(BJ)": 0.74, "rev-vdW-DF2": 0.76, "RPBE": 0.84}, "agreement": "The slab's 3 methods with dispersion agree on the sign, and span 0.05 eV, or 7% of r²SCAN+rVV10's value. RPBE, without dispersion, has the same sign as r²SCAN+rVV10.", "zero_point_term_to_add_eV": {"r²SCAN+rVV10": -0.02}}, {"quantity": "reaction energy to the lowest product found", "definition": "The same equation's energy, to the lowest product of a separate search over sites and conformers, which was built by rule and relaxed by DFT. No path to that product was calculated. This case's series take this value. Its route or site, before it relaxed: with the group's Si atom bridging the trough. In it Ga2 is bonded to H76, Sb10, Sb14 and Sb11; Ga8 is bonded to Si74, Sb20, Sb5 and Sb4; Sb11 is bonded to Si74, Ga23, Ga3 and Ga2; Si74 is bonded to H77, H75, Ga8 and Sb11; H76 is bonded to Ga2.", "eV": {"r²SCAN+rVV10": 0.19, "HSE06-D3(BJ)": 0.18, "rev-vdW-DF2": 0.2, "RPBE": 0.27}, "agreement": "The slab's 3 methods with dispersion agree on the sign, and span 0.02 eV, or 11% of r²SCAN+rVV10's value. RPBE, without dispersion, has the same sign as r²SCAN+rVV10."}], "rate_constants": {"about": "log₁₀ of rates in s⁻¹ over one saddle at one site, by harmonic transition-state theory. Each takes its method's energies, and r²SCAN+rVV10's quantum vibrations of the atoms that the zero-point terms cover, with those under 50 cm⁻¹ raised to that. The spread is that of the methods with dispersion. It isn't the whole error, since tunnelling, other paths, anharmonic motion and the other atoms' entropy are left out. None is given where a barrier is too low for the theory, or from a molecule that the method binds by under 3kT. They haven't been checked against measurements, and aren't rates of growth or etching.", "tables": [{"of": "From the surface before the step over the saddle.", "rates": [{"celsius": 400, "log10_per_second": {"r²SCAN+rVV10": 2.5, "HSE06-D3(BJ)": 2.3, "rev-vdW-DF2": 2.7, "RPBE": 1.8}, "spread_in_decades": 0.4}, {"celsius": 550, "log10_per_second": {"r²SCAN+rVV10": 4.2, "HSE06-D3(BJ)": 4.1, "rev-vdW-DF2": 4.4, "RPBE": 3.7}, "spread_in_decades": 0.3}, {"celsius": 700, "log10_per_second": {"r²SCAN+rVV10": 5.5, "HSE06-D3(BJ)": 5.4, "rev-vdW-DF2": 5.6, "RPBE": 5.0}, "spread_in_decades": 0.2}]}, {"of": "Backwards from the path's end over the saddle.", "rates": [{"celsius": 400, "log10_per_second": {"r²SCAN+rVV10": 8.4, "HSE06-D3(BJ)": 8.5, "rev-vdW-DF2": 9.1, "RPBE": 8.7}, "spread_in_decades": 0.7}, {"celsius": 550, "log10_per_second": {"r²SCAN+rVV10": 9.2, "HSE06-D3(BJ)": 9.3, "rev-vdW-DF2": 9.8, "RPBE": 9.5}, "spread_in_decades": 0.6}, {"celsius": 700, "log10_per_second": {"r²SCAN+rVV10": 9.8, "HSE06-D3(BJ)": 9.8, "rev-vdW-DF2": 10.3, "RPBE": 10.0}, "spread_in_decades": 0.5}]}]}, "states": {"about": "All of these are r²SCAN+rVV10's, unless a key names another method. An atom's number is its place in the cell, and a bonded neighbour is any atom within about 1.3 times the sum of the covalent radii, which at a saddle can be a mere contact. Energies count from the surface before the step, with any arriving gas far away. An imaginary wavenumber is from DFT's curvature along a direction that the optimiser's model gave, so its size is a lower limit. Stiff vibrations are the harmonic ones above 1300 cm⁻¹, of the atoms around the reacting bonds alone. A slab's gap and edges are those of the whole thin slab at its k-points, surface states and underside included, so they aren't the material's own. Those points omit Γ, so they can overstate even the slab's gap, and serve only to compare states. The dipole is the whole cell's, and is positive where its positive end is on top.", "in_order": [{"state": "the surface before the step", "is": "a minimum", "energy_eV": 0.0, "lengths_Å": {"H75–Ga7": 4.85, "Si74–Sb4": 4.0, "Si74–H75": 1.49, "Ga8–Sb4": 2.73}, "stiff_vibrations_per_cm": [1931, 2176, 2198, 2210], "bonded_neighbours_Å": {"Sb4": "H73 1.71, Ga7 2.64, Ga16 2.66, Ga8 2.73", "Ga7": "Sb6 2.59, Sb19 2.60, Sb4 2.64", "Ga8": "Si74 2.40, Sb5 2.65, Sb20 2.65, Sb4 2.73", "Si74": "H75 1.49, H77 1.49, H76 1.49, Ga8 2.40", "H75": "Si74 1.49"}, "bader_charges_e": {"Sb4": 0.02, "Ga7": 0.35, "Ga8": 0.29, "Si74": 2.0, "H75": -0.69}, "gap_eV": {"r²SCAN+rVV10": 1.38, "HSE06-D3(BJ)": 1.73}, "band_edges_from_the_vacuum_eV": {"r²SCAN+rVV10": {"highest_filled": -5.13, "lowest_empty": -3.75}, "HSE06-D3(BJ)": {"highest_filled": -5.28, "lowest_empty": -3.55}}, "dipole_e_Å": -0.03}, {"state": "the path's start", "is": "a minimum", "energy_eV": -0.01, "lengths_Å": {"H75–Ga7": 4.28, "Si74–Sb4": 3.9, "Si74–H75": 1.49, "Ga8–Sb4": 2.74}}, {"state": "the saddle", "is": "a saddle", "energy_eV": 1.33, "lengths_Å": {"H75–Ga7": 1.62, "Si74–Sb4": 2.94, "Si74–H75": 2.25, "Ga8–Sb4": 2.81}, "angles_deg": {"Si74–H75–Ga7": 119, "H75–Si74–Sb4": 74, "Ga8–Sb4–Si74": 49}, "imaginary_wavenumber_per_cm": 410, "stiff_vibrations_per_cm": [1654, 1921, 2175, 2210], "bonded_neighbours_Å": {"Sb4": "H73 1.71, Ga16 2.63, Ga7 2.70, Ga8 2.81, Si74 2.94", "Ga7": "H75 1.62, Sb19 2.65, Sb6 2.65, Sb4 2.70", "Ga8": "Si74 2.38, Sb20 2.64, Sb5 2.64, Sb4 2.81", "Si74": "H77 1.48, H76 1.49, Ga8 2.38, Sb4 2.94", "H75": "Ga7 1.62"}, "bader_charges_e": {"Sb4": -0.03, "Ga7": 0.53, "Ga8": 0.29, "Si74": 1.5, "H75": -0.41}, "gap_eV": {"r²SCAN+rVV10": 1.18, "HSE06-D3(BJ)": 1.53}, "dipole_e_Å": 0.15}, {"state": "the path's end", "is": "a minimum", "energy_eV": 0.71, "lengths_Å": {"H75–Ga7": 1.56, "Si74–Sb4": 2.62, "Si74–H75": 3.62, "Ga8–Sb4": 3.47}, "stiff_vibrations_per_cm": [1914, 1932, 2192, 2222], "bonded_neighbours_Å": {"Sb4": "H73 1.71, Si74 2.62, Ga7 2.69, Ga16 2.72", "Ga7": "H75 1.56, Sb6 2.61, Sb19 2.65, Sb4 2.69", "Ga8": "Si74 2.34, Sb5 2.57, Sb20 2.59", "Si74": "H77 1.48, H76 1.49, Ga8 2.34, Sb4 2.62", "H75": "Ga7 1.56"}, "bader_charges_e": {"Sb4": -0.01, "Ga7": 0.57, "Ga8": 0.3, "Si74": 1.41, "H75": -0.35}, "gap_eV": {"r²SCAN+rVV10": 1.44, "HSE06-D3(BJ)": 1.79}, "dipole_e_Å": 0.05}]}, "structures": {"about": "Positions in Å of the reacting groups and the atoms that hold them, with the vacuum along +z. The slab is periodic in its plane, so two bonded atoms may be printed a cell apart. The minima and saddles are r²SCAN+rVV10's.", "the path's start": "Sb4 2.21 4.58 15.84; Sb5 6.44 4.27 16.32; Sb6 -2.21 4.24 16.31; Ga7 -0.18 5.64 15.52; Ga8 4.49 6.07 16.14; Ga16 2.17 2.91 13.78; Sb19 -0.01 7.60 13.82; Sb20 4.33 7.50 13.92; H73 2.00 3.50 17.14; Si74 3.96 7.11 18.24; H75 2.52 7.47 18.30; H76 4.21 6.10 19.30; H77 4.76 8.33 18.56", "the saddle": "Sb4 2.15 4.42 15.67; Sb5 6.45 4.28 16.36; Sb6 -2.15 4.29 16.37; Ga7 -0.08 5.91 16.00; Ga8 4.46 5.98 16.00; Ga16 2.17 2.80 13.60; Sb19 0.02 7.53 13.90; Sb20 4.29 7.54 13.87; H73 2.15 3.36 17.01; Si74 2.79 6.55 17.60; H75 0.57 6.68 17.27; H76 2.55 5.65 18.76; H77 2.31 7.92 17.90", "the path's end": "Sb4 1.74 4.45 16.08; Sb5 6.49 4.19 16.26; Sb6 -2.27 4.23 16.30; Ga7 -0.42 6.05 16.09; Ga8 4.79 6.08 15.87; Ga16 2.20 2.97 13.85; Sb19 -0.04 7.49 13.90; Sb20 4.31 7.57 13.80; H73 1.43 3.16 17.15; Si74 3.23 5.96 17.61; H75 -0.23 6.98 17.32; H76 3.63 5.11 18.77; H77 2.29 7.02 18.04"}, "run_times": ["relaxations with the learned potential PET-MAD and D3(BJ) (77 atoms): 27 s on 8 vCPUs (Intel Xeon).", "search for the step's paths with the learned potential PET-MAD and D3(BJ) (77 atoms): 931 s on 16 vCPUs (AMD EPYC).", "r²SCAN+rVV10 relaxation in our DFT code, with the learned potential PET-MAD choosing the steps, 6 runs (77 atoms): 93 to 193 s each on 16 vCPUs (AMD EPYC, AMD EPYC 9755, Intel Xeon, Intel Xeon 6975P-C).", "r²SCAN+rVV10 single point in our DFT code, with a search for lower electronic states, 9 runs (77 atoms): 144 to 487 s each on 16 vCPUs (AMD EPYC, AMD EPYC 9755, Intel Xeon).", "r²SCAN+rVV10 search for saddles and their ends in our DFT code, with the learned potential PET-MAD choosing the steps (77 atoms): 1,092 s on 16 vCPUs (AMD EPYC).", "rev-vdW-DF2 single point in our DFT code, with a search for lower electronic states, 2 runs (77 atoms): 198 to 199 s each on 16 vCPUs (AMD EPYC 9755, Intel Xeon).", "RPBE single point in our DFT code, with a search for lower electronic states, 2 runs (77 atoms): 161 to 186 s each on 16 vCPUs (AMD EPYC 9755, Intel Xeon).", "HSE06-D3(BJ) single point in our DFT code, with a search for lower electronic states (77 atoms): 25 s on one H100.", "rev-vdW-DF2 single points on 2 structures in our DFT code, with a search for lower electronic states (77 atoms): 428 s on 16 vCPUs (AMD EPYC 9755).", "RPBE single points on 2 structures in our DFT code, with a search for lower electronic states (77 atoms): 212 s on 16 vCPUs (Intel Xeon).", "HSE06-D3(BJ) single points on 2 structures in our DFT code, with a search for lower electronic states (77 atoms): 49 s on one H100.", "r²SCAN+rVV10 force constants by finite differences in our DFT code, 3 runs (77 atoms): 1,367 to 2,486 s each on 16 vCPUs (AMD EPYC, Intel Xeon).", "search for the lowest product with the learned potential PET-MAD and D3(BJ) (77 atoms): 234 s on 16 vCPUs (Intel Xeon).", "HSE06-D3(BJ) single point in our DFT code, with a search for lower electronic states (77 atoms): 2,159 s on 16 vCPUs (AMD EPYC 9755).", "a run of our DFT code that needed more memory (77 atoms): 2,238 s on 16 vCPUs (AMD EPYC 9755).", "ωB97M-V single point in our DFT code, with a search for lower electronic states (77 atoms): 79 s on one H100."]}